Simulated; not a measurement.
{"formula": "Ba2FeSbS5", "space_group": "Pnma", "property": "band gap", "method": {"name": "HSE06, without phonons or spin–orbit coupling, but for the values that name the coupling", "program": "dft", "known_error": "In our tests on 44 magnetic insulators of 3d metals, HSE06 missed the measured gap, mostly an edge of absorption, by 0.7 eV on average, and was usually too wide."}, "notes": ["Whether the gap is direct is judged in the zone of the magnetic cell, which is twice as large as the crystal's primitive cell and folds its bands.", "HSE06 can open a false gap in a magnetic chalcogenide, pnictide or intermetallic compound of V, Cr, Fe, Co or Ni that is really a metal, or make a real gap far too wide: in one of our tests three times the measured one.", "That is with the moments along c, and is only an estimate, since a magnet's band edges may be other states in the two methods.", "The remaining notes are on the crystal's structure and ground state.", "r²SCAN+rVV10 can choose the wrong magnetic order, or give one to a crystal that really has none."], "structure": {"cell": {"a": 12.098, "b": 8.846, "c": 8.905}, "sites": [["Ba", "8d", 0.1768, 0.0076, 0.1202], ["Fe", "4c", 0.4051, 0.25, 0.3282], ["Sb", "4c", 0.4781, 0.25, 0.9793], ["S", "4c", 0.0063, 0.25, 0.9665], ["S", "4c", 0.2256, 0.25, 0.3843], ["S", "4c", 0.2892, 0.25, 0.8815], ["S", "8d", 0.0544, 0.5489, 0.678]], "relaxed_in": "r²SCAN+rVV10", "starting_structure": "a measured one from the Crystallography Open Database"}, "values": {"band_gap_eV": 2.26, "gap_type": "indirect", "least_direct_gap_eV": 2.3, "band_gap_with_spin_orbit_eV": 2.25}, "measured": ["Measured: band gap 0.95 eV (orthorhombic Pnma, powder, UV-vis-NIR absorption)."], "ground_state": {"method": "r²SCAN+rVV10", "program": "dft", "energy_above_hull_meV_per_atom": 0, "band_gap_eV": 1.33, "band_gap_with_spin_orbit_eV": 1.32, "magnetic_order": "antiferromagnetic"}, "notes_on_the_results": {"notes": ["The gap with spin–orbit coupling is HSE06's, less the 0.01 eV that the coupling takes from the gap in r²SCAN+rVV10 on this structure."]}, "run_times": {"this_property": ["HSE06 single point with band energies (72 atoms, 2 k-points, bands at 1 k-point, spin-polarised): 66 min on 32 vCPUs (Intel Xeon)."]}}